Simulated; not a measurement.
{"formula": "VWP2", "space_group": "P-3m1", "property": "plasma frequency and Fermi velocity", "method": {"name": "r²SCAN", "program": "The DFT code and BoltzTraP2 26.3.1", "known_error": "In our tests on 28 metals, its plasma frequencies missed the measured ones by 13% in the median and were mostly too high, most of all in the magnets Fe and FeSn, at 1.7 and 2.6 times the measured."}, "notes": ["BoltzTraP2 interpolated the bands from 415 irreducible k-points. The sums over the Fermi surface are at 300 K, without spin–orbit coupling. The plasma frequency is Drude's, unscreened. All electrons are taken to have one mean free path λ, which isn't calculated. Correlations that make electrons heavier are left out."], "values": {"plasma_frequency_eV": 4.22, "rms_fermi_velocity_1e5_m_per_s": 4.4, "resistivity_times_mean_free_path_1e-16_ohm_m2": 13.5, "lowest_plasma_frequency_eV": 3.86, "highest_plasma_frequency_eV": 4.86, "resistivity_times_mean_free_path_along_best_axis_1e-16_ohm_m2": 9.75, "resistivity_times_mean_free_path_along_worst_axis_1e-16_ohm_m2": 16.8}, "structure": {"cell": {"a": 3.175, "c": 6.326}, "sites": [["V", "1a", 0, 0, 0], ["W", "1b", 0, 0, 0.5], ["P", "2d", "1/3", "2/3", 0.2406]], "relaxed_in": "r²SCAN", "starting_structure": "a calculated one from the Alexandria database"}, "ground_state": {"method": "r²SCAN", "program": "dft", "energy_above_hull_meV_per_atom": 41, "magnetic_order": "none"}, "notes_on_the_results": {"notes": ["The plasma frequency is 3.86 eV in the ab plane and 4.86 along c, with a root mean square of 4.22. On their own k-mesh, these sums have 0.48 states per eV and atom at the Fermi level.", "The resistivity times λ is 16.8 × 10⁻¹⁶ Ω m² in the ab plane and 9.75 along c, with a harmonic mean of 13.5.", "The remaining notes are on the crystal's structure and ground state.", "The crystal lies 41 meV per atom above another structure of this formula, one from our own calculations in space group P6_3/mmc."]}, "run_times": {"this_property": ["r²SCAN single point with band energies, 3 runs (4 atoms, 972 k-points): from 8 s (bands at 192 k-points) to 11 s (bands at 320 k-points) on 4 vCPUs (AMD EPYC), summing to 30 s.", "BoltzTraP2, band interpolation and Boltzmann transport, 2 runs (4 atoms, 6 bands): 6 s (192 irreducible k-points) and 9 s (415 irreducible k-points) on 4 vCPUs (AMD EPYC).", "Together these used 3.0 vCPU-minutes."]}}